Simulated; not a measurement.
{"formula": "K3CaF6", "space_group": "P2_1/c", "property": "Bader charges", "method": {"name": "r²SCAN, with Bader's analysis of the density", "program": "our DFT code", "known_error": "In our tests on over 100 crystals, our DFT code's and VASP's mean charges of an element differed by 0.01 e in the median, and by about 0.3 e at most, in perchlorates, where our DFT code's match a calculation with all the electrons."}, "notes": ["A Bader charge is not an oxidation state: in a salt it's usually smaller, and in an alloy it also counts how the atoms share the space.", "Our own script averages the atoms' charges, and gives any maximum of the density on a bond between two like atoms of a non-metal or metalloid to those atoms.", "Electrons between the atoms, as in an electride, count as an atom's unless the density has a maximum there.", "The remaining notes are on the crystal's structure and ground state.", "r²SCAN can give a metal moments that are too large, or that the real one lacks, and can choose the wrong order."], "caution": "The crystal's structure or ground state is in some doubt; see the notes after the results.", "structure": {"cell": {"a": 6.481, "b": 6.669, "c": 10.624, "beta": 126.46}, "sites": [["K", "2a", 0, 0, 0], ["K", "4e", 0.2686, 0.0556, 0.7503], ["Ca", "2d", 0.5, 0, 0.5], ["F", "4e", 0.1291, 0.0835, 0.2761], ["F", "4e", 0.3069, 0.698, 0.0733], ["F", "4e", 0.3939, 0.2329, 0.0821]], "relaxed_in": "r²SCAN", "starting_structure": "a calculated one from the Alexandria database"}, "values": {"mean_charges_e": {"K": 0.9, "Ca": 1.66, "F": -0.72}, "mean_basin_volumes_Å3": {"K": 20.0, "Ca": 11.8, "F": 18.6}}, "ground_state": {"method": "r²SCAN", "program": "our DFT code", "energy_above_hull_meV_per_atom": 93, "magnetic_order": "ferromagnetic", "kind_of_order_is_decided_in_this_method": false}, "notes_on_the_results": {"notes": ["The remaining notes are on the crystal's structure and ground state.", "The magnetic order is undecided, since the lowest states are too close to rank with confidence.", "The crystal's carriers and moments are those of holes in its anions' p bands. A functional without exact exchange spreads such holes too far, and so can a hybrid on the same symmetric structure. A real crystal would probably trap them, on single anions or in bonds between two, and not be a magnetic metal."]}, "run_times": {"this_property": ["Our DFT code, r²SCAN single point with Bader charges (20 atoms, 240 k-points, spin-polarised): 89 s on 16 vCPUs (Intel Xeon)."]}}